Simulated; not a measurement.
{"material": "amorphous Ga₀.₇Hf₀.₃O₁.₆₅ on Si₃Ge", "family": "amorphous insulators on silicon, germanium and other cubic channels", "design": {"channel": "Si3Ge", "host": "Ga", "guest": "Hf", "share": 0.3, "nitrogen": 0}, "what": "one cell of amorphous Ga₀.₇Hf₀.₃O₁.₆₅", "formula": "Ga30Hf13O71", "method": "Quenched from the melt with the learned potential PET-MAD, which also gave the vibrations, and relaxed with its cell in r²SCAN (our DFT code). The gap with vibrations is from one snapshot, so its difference from the gap at rest is noisy. A gap is at Γ. It passes over one filled level for every 20 anions, and up to as many empty ones that are spread over fewer than ten atoms. The optical permittivity is from r²SCAN in VASP.", "check_against_measurements": {"summary": "This method failed its check, against internal photoemission from one group on 12 channels and photoemission from seven groups on silicon. Between channels, a change in the insulator's conduction edge over the channel's valence edge was 0.68 eV off (root mean square), where 0.5 was allowed and predicting no change gives 0.70. A change of insulator was 0.69 eV off for electrons, against 0.64, and 0.87 for holes, against 0.92. Without silica, both were about twice as far off as predicting no change. Against internal photoemission, the conduction edges of insulators other than silica lay 0.5 eV too low on silicon, on average, and 0.5 eV too high on germanium. Barriers for holes were 0.7 eV too high on average, and Al₂O₃'s and HfO₂'s on silicon 0.9 to 2.3 eV too high. Nine of the alloy channels weren't compared, SiGe among them. The channel's gap, which the barrier for electrons subtracts, is unchecked, as are the density, the permittivity and the bonds.", "properties": {}}, "caveats": ["By our own rule, a cell is partly crystallised if its cations' strongest Bragg peak is over half a perfect crystal's. Glassy ones have 0.15 to 0.4 of it, and some lie between.", "The hybrid's gaps of these glasses can miss those of real films by about 2 eV either way. Silica's is 9.9 eV against a measured 8.9 (Afanas'ev and Stesmans, 2000)."], "quench_ps": 15.3, "partly_crystallised": false, "density_g_cm3": 6.533, "optical_permittivity_zz": 3.674, "gap_ev": {"r2scan": 3.321, "hse06": 4.452, "dielectric_dependent_pbe0": 5.417, "dielectric_dependent_pbe0_with_vibrations": 5.139}, "cations": {"Ga": {"anions_around": 4.433, "median_bond_angstrom": 1.876}, "Hf": {"anions_around": 6.231, "median_bond_angstrom": 2.095}}, "largest_force_left_ev_angstrom": 0.049, "structure_from_learned_potential": {"lattice_angstrom": [[11.228, 0.0, 0.0], [0.0, 11.228, 0.0], [0.0, 0.0, 11.228]], "sites_fractional": [["O", 0.9214, 0.7719, 0.1498], ["O", 0.5872, 0.155, 0.2995], ["Hf", 0.8565, 0.5277, 0.6254], ["Ga", 0.5667, 0.4379, 0.9395], ["Ga", 0.5886, 0.6201, 0.1474], ["O", 0.5771, 0.9773, 0.9736], ["O", 0.7971, 0.3724, 0.6932], ["Ga", 0.1689, 0.6109, 0.7124], ["Ga", 0.3641, 0.7582, 0.0686], ["O", 0.8244, 0.335, 0.144], ["Ga", 0.8064, 0.4271, 0.0101], ["O", 0.3586, 0.815, 0.9127], ["O", 0.828, 0.9249, 0.7094], ["Ga", 0.7836, 0.8184, 0.0798], ["Ga", 0.7181, 0.6811, 0.8751], ["Ga", 0.7911, 0.0599, 0.6237], ["Hf", 0.6615, 0.1342, 0.9349], ["O", 0.0037, 0.0105, 0.1816], ["Ga", 0.4679, 0.5451, 0.7307], ["O", 0.2828, 0.1271, 0.1349], ["O", 0.8375, 0.5687, 0.9313], ["O", 0.1994, 0.9173, 0.2587], ["Hf", 0.8823, 0.4153, 0.3197], ["Ga", 0.1572, 0.1279, 0.7471], ["O", 0.0632, 0.4497, 0.3055], ["O", 0.0118, 0.5264, 0.7339], ["O", 0.4547, 0.6601, 0.6165], ["Ga", 0.6821, 0.8371, 0.3538], ["O", 0.4227, 0.373, 0.9417], ["Ga", 0.0727, 0.3399, 0.0068], ["O", 0.477, 0.4699, 0.4314], ["O", 0.3023, 0.5174, 0.7634], ["Hf", 0.351, 0.2771, 0.0852], ["O", 0.6987, 0.3792, 0.3387], ["O", 0.2554, 0.4044, 0.1735], ["Hf", 0.5606, 0.0163, 0.1681], ["Ga", 0.9892, 0.1843, 0.4396], ["O", 0.6278, 0.2411, 0.5435], ["O", 0.0837, 0.9051, 0.9677], ["O", 0.4351, 0.6192, 0.1023], ["O", 0.8363, 0.8217, 0.9235], ["O", 0.8935, 0.5476, 0.4545], ["O", 0.5464, 0.9357, 0.3475], ["Ga", 0.717, 0.8125, 0.6589], ["Hf", 0.1607, 0.5538, 0.1867], ["O", 0.4252, 0.8866, 0.1615], ["O", 0.0006, 0.147, 0.7854], ["O", 0.7106, 0.1389, 0.1182], ["O", 0.8507, 0.5555, 0.2217], ["O", 0.535, 0.1576, 0.7986], ["Hf", 0.5567, 0.6305, 0.4679], ["Ga", 0.1515, 0.0899, 0.2164], ["O", 0.2782, 0.2397, 0.7252], ["O", 0.0488, 0.2263, 0.1172], ["Hf", 0.6324, 0.2943, 0.1921], ["O", 0.793, 0.6702, 0.7098], ["O", 0.367, 0.0685, 0.3699], ["O", 0.6876, 0.3228, 0.9201], ["O", 0.6664, 0.0048, 0.5444], ["Ga", 0.3101, 0.3634, 0.8214], ["Ga", 0.1263, 0.4218, 0.46], ["O", 0.408, 0.138, 0.5697], ["Ga", 0.197, 0.8555, 0.8336], ["O", 0.0739, 0.6924, 0.2922], ["O", 0.5797, 0.5727, 0.851], ["O", 0.2665, 0.0228, 0.814], ["O", 0.4611, 0.3471, 0.2227], ["O", 0.93, 0.0678, 0.5379], ["O", 0.1154, 0.6931, 0.8519], ["O", 0.4534, 0.932, 0.7016], ["O", 0.6381, 0.467, 0.0896], ["O", 0.165, 0.0854, 0.5841], ["Ga", 0.2674, 0.1608, 0.4709], ["Ga", 0.6113, 0.3848, 0.4754], ["Ga", 0.9022, 0.6848, 0.3065], ["Hf", 0.1851, 0.7103, 0.4351], ["O", 0.8864, 0.2131, 0.3161], ["O", 0.2658, 0.3336, 0.4401], ["Ga", 0.8887, 0.2674, 0.7844], ["Hf", 0.9351, 0.9555, 0.863], ["O", 0.2787, 0.5788, 0.3283], ["Ga", 0.3545, 0.4251, 0.3257], ["O", 0.2157, 0.3036, 0.9463], ["Ga", 0.3947, 0.0994, 0.7289], ["O", 0.7562, 0.1616, 0.7541], ["O", 0.2414, 0.7664, 0.6818], ["O", 0.8347, 0.8045, 0.3861], ["Ga", 0.3829, 0.8114, 0.6168], ["Hf", 0.8938, 0.1481, 0.1453], ["O", 0.9941, 0.3351, 0.5068], ["Ga", 0.4999, 0.8827, 0.8579], ["O", 0.6669, 0.7129, 0.0382], ["O", 0.508, 0.3895, 0.7089], ["O", 0.1304, 0.1479, 0.3666], ["O", 0.6222, 0.7962, 0.7951], ["O", 0.5171, 0.1869, 0.065], ["O", 0.067, 0.5058, 0.0303], ["O", 0.6081, 0.6816, 0.3013], ["Ga", 0.0546, 0.9596, 0.5792], ["O", 0.8452, 0.0791, 0.9625], ["O", 0.0644, 0.9237, 0.7393], ["O", 0.1576, 0.5679, 0.543], ["Ga", 0.6278, 0.2777, 0.7086], ["Ga", 0.3569, 0.9148, 0.3148], ["Ga", 0.9998, 0.5845, 0.8952], ["O", 0.2065, 0.7162, 0.1026], ["O", 0.6392, 0.7788, 0.5204], ["O", 0.6719, 0.5233, 0.5477], ["Hf", 0.0817, 0.8447, 0.1404], ["O", 0.3481, 0.8042, 0.4483], ["O", 0.9305, 0.3455, 0.921], ["O", 0.706, 0.9125, 0.1887], ["O", 0.0799, 0.8322, 0.4913], ["Hf", 0.5396, 0.0899, 0.4581]]}, "structure_after_r2scan": {"lattice_angstrom": [[11.238, -0.042, -0.227], [-0.042, 11.221, -0.041], [-0.227, -0.041, 11.189]], "sites_fractional": [["O", 0.9203, 0.7728, 0.1551], ["O", 0.589, 0.1531, 0.3001], ["Hf", 0.853, 0.5359, 0.6243], ["Ga", 0.5675, 0.4349, 0.9334], ["Ga", 0.587, 0.6184, 0.1408], ["O", 0.577, 0.9773, 0.9746], ["O", 0.8031, 0.3781, 0.6877], ["Ga", 0.1686, 0.611, 0.7132], ["Ga", 0.3606, 0.7574, 0.0663], ["O", 0.8262, 0.3345, 0.144], ["Ga", 0.808, 0.4325, 0.0137], ["O", 0.3567, 0.814, 0.9103], ["O", 0.8267, 0.9289, 0.7132], ["Ga", 0.7821, 0.8214, 0.0824], ["Ga", 0.7192, 0.6833, 0.8736], ["Ga", 0.7925, 0.0631, 0.625], ["Hf", 0.6618, 0.1346, 0.9356], ["O", 0.0039, 0.011, 0.1752], ["Ga", 0.4663, 0.5434, 0.7277], ["O", 0.2828, 0.1287, 0.1318], ["O", 0.8405, 0.572, 0.9316], ["O", 0.2006, 0.9207, 0.2577], ["Hf", 0.8885, 0.4124, 0.3215], ["Ga", 0.1533, 0.128, 0.7469], ["O", 0.0682, 0.4493, 0.3046], ["O", 0.0121, 0.53, 0.7338], ["O", 0.4512, 0.6581, 0.6141], ["Ga", 0.6796, 0.8315, 0.3519], ["O", 0.4222, 0.3725, 0.9417], ["Ga", 0.0733, 0.3422, 0.0105], ["O", 0.4807, 0.4634, 0.4338], ["O", 0.3026, 0.5173, 0.7629], ["Hf", 0.353, 0.2777, 0.0839], ["O", 0.7056, 0.377, 0.3418], ["O", 0.2576, 0.4031, 0.1749], ["Hf", 0.5597, 0.017, 0.1675], ["Ga", 0.9923, 0.1775, 0.4395], ["O", 0.6268, 0.2421, 0.5424], ["O", 0.0859, 0.9052, 0.969], ["O", 0.4317, 0.6178, 0.0965], ["O", 0.8354, 0.8277, 0.9282], ["O", 0.8979, 0.5458, 0.4557], ["O", 0.5463, 0.9351, 0.3479], ["Ga", 0.7108, 0.819, 0.6591], ["Hf", 0.1658, 0.5551, 0.1902], ["O", 0.4224, 0.8875, 0.159], ["O", 0.9986, 0.1498, 0.7853], ["O", 0.7109, 0.1372, 0.1198], ["O", 0.8535, 0.5516, 0.2205], ["O", 0.5338, 0.1561, 0.7986], ["Hf", 0.5459, 0.632, 0.4622], ["Ga", 0.1532, 0.0926, 0.212], ["O", 0.2754, 0.2389, 0.7258], ["O", 0.051, 0.2286, 0.1202], ["Hf", 0.6348, 0.2929, 0.1935], ["O", 0.7931, 0.6783, 0.7118], ["O", 0.3677, 0.0689, 0.3697], ["O", 0.688, 0.3217, 0.9197], ["O", 0.6589, 0.0025, 0.5574], ["Ga", 0.3039, 0.3648, 0.8228], ["Ga", 0.1313, 0.4183, 0.4607], ["O", 0.4082, 0.1373, 0.5717], ["Ga", 0.1956, 0.8566, 0.8336], ["O", 0.0778, 0.6893, 0.2943], ["O", 0.581, 0.5725, 0.8498], ["O", 0.2645, 0.0235, 0.8151], ["O", 0.4651, 0.3463, 0.2238], ["O", 0.9254, 0.063, 0.5343], ["O", 0.1204, 0.6947, 0.8525], ["O", 0.4482, 0.9326, 0.7047], ["O", 0.6389, 0.466, 0.088], ["O", 0.1606, 0.0844, 0.5828], ["Ga", 0.2673, 0.1582, 0.4715], ["Ga", 0.6208, 0.3877, 0.4762], ["Ga", 0.9046, 0.6828, 0.3076], ["Hf", 0.1876, 0.7095, 0.4423], ["O", 0.8864, 0.2091, 0.3152], ["O", 0.2692, 0.3307, 0.4404], ["Ga", 0.8883, 0.2726, 0.7836], ["Hf", 0.9355, 0.9584, 0.8657], ["O", 0.2868, 0.58, 0.3347], ["Ga", 0.3562, 0.4203, 0.3266], ["O", 0.2116, 0.3054, 0.9452], ["Ga", 0.39, 0.0983, 0.7297], ["O", 0.755, 0.1666, 0.7528], ["O", 0.2383, 0.7647, 0.6742], ["O", 0.8321, 0.7974, 0.3888], ["Ga", 0.3825, 0.8097, 0.6184], ["Hf", 0.895, 0.1493, 0.1437], ["O", 0.9997, 0.3307, 0.5007], ["Ga", 0.4986, 0.8804, 0.8596], ["O", 0.6674, 0.7123, 0.0363], ["O", 0.5098, 0.3889, 0.7103], ["O", 0.1307, 0.1445, 0.3644], ["O", 0.6194, 0.7975, 0.7939], ["O", 0.5164, 0.1867, 0.0645], ["O", 0.0712, 0.5089, 0.0312], ["O", 0.6017, 0.6788, 0.2972], ["Ga", 0.0513, 0.9554, 0.5781], ["O", 0.8448, 0.0824, 0.9619], ["O", 0.0613, 0.9237, 0.7395], ["O", 0.1592, 0.5643, 0.5439], ["Ga", 0.6213, 0.2726, 0.7079], ["Ga", 0.3596, 0.9144, 0.3134], ["Ga", 0.0023, 0.5869, 0.8946], ["O", 0.2063, 0.7171, 0.1065], ["O", 0.6348, 0.7769, 0.5176], ["O", 0.6721, 0.5315, 0.5449], ["Hf", 0.0809, 0.8443, 0.1415], ["O", 0.3504, 0.8051, 0.4481], ["O", 0.9291, 0.3486, 0.924], ["O", 0.7035, 0.9109, 0.1917], ["O", 0.0778, 0.8306, 0.4876], ["Hf", 0.5388, 0.0902, 0.459]]}, "run_times": ["r²SCAN and HSE06 on the channel's crystal in our DFT code (8 atoms): 120 s on 16 vCPUs (Intel Xeon).", "melt, quench and vibrations of the glass with PET-MAD, 6 runs (114 atoms): 2,426 to 3,129 s each on 4 vCPUs (AMD EPYC).", "r²SCAN relaxation of the glass in our DFT code, 6 runs (114 atoms): 169 to 341 s each on 16 vCPUs (AMD EPYC, Intel Xeon).", "levels of the glass in our DFT code, once with HSE06 and twice with dielectric-dependent PBE0, 6 runs (114 atoms): 512 to 925 s each on 16 vCPUs (AMD EPYC, Intel Xeon).", "melt and quench of the insulator on the channel with PET-MAD, 10 runs (234 atoms): 522 to 1,609 s each on 16 vCPUs (AMD EPYC, Intel Xeon).", "r²SCAN relaxation of the stack in our DFT code, 10 runs (234 atoms): 173 to 796 s each on 16 vCPUs (AMD EPYC, Intel Xeon)."]}